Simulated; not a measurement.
{"formula": "Mg17IrZn11", "space_group": "Cm", "property": "Bader charges", "method": {"name": "r²SCAN, with Bader's analysis of the density", "program": "our DFT code", "known_error": "In our tests on over 100 crystals, our DFT code's and VASP's mean charges of an element differed by 0.01 e in the median, and by about 0.3 e at most, in perchlorates, where our DFT code's match a calculation with all the electrons."}, "notes": ["Sites are numbered by element in the order of the structure's list, and are given only where an element's atoms differ by 0.05 e or more.", "A Bader charge is not an oxidation state: in a salt it's usually smaller, and in an alloy it also counts how the atoms share the space.", "Our own script averages the atoms' charges, and gives any maximum of the density on a bond between two like atoms of a non-metal or metalloid to those atoms.", "Electrons between the atoms, as in an electride, count as an atom's unless the density has a maximum there.", "The values leave out spin–orbit coupling."], "structure": {"cell": {"a": 10.13, "b": 14.281, "c": 8.76, "beta": 124.81}, "sites": [["Mg", "2a", 0, 0, 0], ["Mg", "2a", 0.0167, 0, 0.6587], ["Mg", "2a", 0.3423, 0, 0.3487], ["Mg", "2a", 0.338, 0, 0.7231], ["Mg", "2a", 0.6117, 0, 0.3026], ["Mg", "4b", 0.0183, 0.3001, 0.3186], ["Mg", "4b", 0.0549, 0.3642, 0.0092], ["Mg", "4b", 0.214, 0.1994, 0.6907], ["Mg", "4b", 0.333, 0.3332, 0.0026], ["Mg", "4b", 0.3499, 0.3374, 0.4173], ["Mg", "4b", 0.4717, 0.1515, 0.6252], ["Ir", "2a", 0.6533, 0, 0.8381], ["Zn", "2a", 0.8236, 0, 0.191], ["Zn", "4b", 0.0096, 0.1842, 0.8235], ["Zn", "4b", 0.099, 0.0928, 0.3764], ["Zn", "4b", 0.1858, 0.1825, 0.1919], ["Zn", "4b", 0.283, 0.0903, 1.0086], ["Zn", "4b", 0.2418, 0.408, 0.6487]], "relaxed_in": "r²SCAN", "starting_structure": "a calculated one from the Alexandria database"}, "values": {"mean_charges_e": {"Mg": 1.43, "Ir": -3.95, "Zn": -1.84}, "charges_of_unlike_sites_e": {"Mg1": 1.56, "Mg2": 1.46, "Mg3": 1.44, "Mg4": 1.44, "Mg5": 1.34, "Mg6": 1.38, "Mg7": 1.44, "Mg8": 1.37, "Mg9": 1.48, "Mg10": 1.4, "Mg11": 1.43, "Zn1": -1.29, "Zn2": -1.91, "Zn3": -1.91, "Zn4": -1.86, "Zn5": -1.83, "Zn6": -1.97}, "mean_basin_volumes_Å3": {"Mg": 7.6, "Ir": 44.5, "Zn": 31.6}}, "ground_state": {"method": "r²SCAN", "program": "our DFT code", "energy_above_hull_meV_per_atom": 33, "magnetic_order": "none"}, "run_times": {"this_property": ["Our DFT code, r²SCAN single point with Bader charges (29 atoms, 192 k-points): 89 s on 16 vCPUs (Intel Xeon)."]}}